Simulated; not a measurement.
{"formula": "PuBr3·6H2O", "space_group": "P2/c", "property": "Bader charges", "method": {"name": "r²SCAN+rVV10, with Bader's analysis of the density", "program": "our DFT code", "known_error": "In our tests on over 100 crystals, our DFT code's and VASP's mean charges of an element differed by 0.01 e in the median, and by about 0.3 e at most, in perchlorates, where our DFT code's match a calculation with all the electrons."}, "notes": ["A Bader charge is not an oxidation state: in a salt it's usually smaller, and in an alloy it also counts how the atoms share the space.", "Our own script averages the atoms' charges, and gives any maximum of the density on a bond between two like atoms of a non-metal or metalloid to those atoms.", "The values leave out spin–orbit coupling.", "The remaining notes are on the crystal's structure and ground state.", "A partly filled 5f shell has several states in r²SCAN, and a calculation can end in one that is up to 0.1 eV per atom above the lowest, with another gap and another ranking of the magnetic orders.", "r²SCAN puts the filled 5f levels of plutonium too high and the empty ones too low, so the real gap may be much wider than r²SCAN's, as it was by 1.5 to 2 eV in our tests of three dioxides.", "With spin–orbit coupling a gap in r²SCAN+rVV10 is usually too narrow, so it needn't be nearer the real one than the gap without.", "r²SCAN+rVV10 can choose the wrong magnetic order, or give one to a crystal that really has none."], "caution": "The crystal's structure or ground state is in some doubt; see the notes after the results.", "values": {"mean_charges_e": {"Pu": 2.25, "O": -1.24, "H": 0.61, "Br": -0.71}, "mean_basin_volumes_Å3": {"Pu": 18.4, "O": 17.6, "H": 2.2, "Br": 40.0}}, "structure": {"cell": {"a": 8.138, "b": 6.692, "c": 12.533, "beta": 127.39}, "sites": [["Pu", "2e", 0, 0.1772, 0.25], ["O", "4g", 0.0559, 0.4318, 0.1372], ["O", "4g", 0.2676, 0.0661, 0.2271], ["O", "4g", 0.3321, 0.3175, 0.4363], ["H", "4g", 0.0279, 0.4455, 0.8947], ["H", "4g", 0.1949, 0.4757, 0.1716], ["H", "4g", 0.2502, 0.0957, 0.1441], ["H", "4g", 0.3304, 0.0661, 0.7536], ["H", "4g", 0.3707, 0.3436, 0.5256], ["H", "4g", 0.459, 0.2675, 0.4531], ["Br", "2f", 0.5, 0.6334, 0.25], ["Br", "4g", 0.2087, 0.161, 0.9507]], "relaxed_in": "r²SCAN+rVV10", "starting_structure": "a measured one from the Crystallography Open Database"}, "ground_state": {"method": "r²SCAN+rVV10", "program": "our DFT code", "energy_above_hull_meV_per_atom": 0, "magnetic_order": "ferromagnetic", "kind_of_order_is_decided_in_this_method": false}, "notes_on_the_results": {"notes": ["The remaining notes are on the crystal's structure and ground state.", "The ground state's moments on plutonium are the spins alone, without the orbital moments that spin–orbit coupling brings. The real moments on plutonium, and their order, may be quite different, or they may vanish.", "The magnetic order is undecided, since the lowest states are too close to rank with confidence."]}, "run_times": {"this_property": ["Our DFT code, r²SCAN+rVV10 single point with Bader charges (44 atoms, 72 k-points, spin-polarised): 65 s on 16 vCPUs (AMD EPYC)."]}}